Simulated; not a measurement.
{"formula": "Pd2Ga", "space_group": "Pnma", "property": "plasma frequency and Fermi velocity", "method": {"name": "r²SCAN", "program": "The DFT code and BoltzTraP2 26.3.1", "known_error": "In our tests on 28 metals, its plasma frequencies missed the measured ones by 13% in the median and were mostly too high, most of all in the magnets Fe and FeSn, at 1.7 and 2.6 times the measured."}, "notes": ["BoltzTraP2 interpolated the bands from 507 irreducible k-points. The sums over the Fermi surface are at 300 K, without spin–orbit coupling. The plasma frequency is Drude's, unscreened. All electrons are taken to have one mean free path λ, which isn't calculated. Correlations that make electrons heavier are left out."], "caution": "The crystal's structure or ground state is in some doubt; see the notes after the results.", "structure": {"cell": {"a": 5.54, "b": 4.055, "c": 7.798}, "sites": [["Pd", "4c", 0.0411, 0.25, 0.2066], ["Pd", "4c", 0.1633, 0.25, 0.5662], ["Ga", "4c", 0.2063, 0.25, 0.8916]], "relaxed_in": "r²SCAN", "starting_structure": "a measured one from the Crystallography Open Database"}, "values": {"plasma_frequency_eV": 4.73, "rms_fermi_velocity_1e5_m_per_s": 5.56, "resistivity_times_mean_free_path_1e-16_ohm_m2": 13.3, "lowest_plasma_frequency_eV": 3.48, "highest_plasma_frequency_eV": 5.47, "resistivity_times_mean_free_path_along_best_axis_1e-16_ohm_m2": 11.1, "resistivity_times_mean_free_path_along_worst_axis_1e-16_ohm_m2": 22.4}, "ground_state": {"method": "r²SCAN", "program": "dft", "energy_above_hull_meV_per_atom": 0, "magnetic_order": "none"}, "notes_on_the_results": {"notes": ["The plasma frequency is 5.47 eV along c, 5.00 along b and 3.48 along a, with a root mean square of 4.73. On their own k-mesh, these sums have 0.40 states per eV and atom at the Fermi level.", "The resistivity times λ is 11.1 × 10⁻¹⁶ Ω m² along c, 11.2 along b and 22.4 along a, with a harmonic mean of 13.3.", "The remaining notes are on the crystal's structure and ground state.", "Learned potentials relaxed some other structures of this formula and put them higher, and DFT didn't calculate them, so one may still be lower."]}, "run_times": {"this_property": ["r²SCAN single point with band energies, 5 runs (12 atoms, 240 k-points): from 11 s (bands at 84 k-points) to 21 s (bands at 320 k-points) on 16 vCPUs (AMD EPYC), summing to 79 s.", "BoltzTraP2, band interpolation and Boltzmann transport, 3 runs (12 atoms, 4 bands): from 6 s (84 irreducible k-points) to 8 s (507 irreducible k-points) on 4 vCPUs (Intel Xeon), summing to 20 s.", "Together these used 22 vCPU-minutes."]}}